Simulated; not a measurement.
{"formula": "SrCa3O4", "space_group": "Pm-3m", "property": "self-trapping of a carrier as a small polaron", "of": {"carrier": "electron"}, "method": {"name": "r²SCAN supercell at one k-point, searched from several distortions in PBEsol, with the carrier's self-interaction avoided by taking its energy from an orbital of the distorted, neutral cell and its forces from a run with a twentieth of it", "program": "VASP 6.6.1, with our DFT code for the permittivities", "known_error": "In 34 cases in oxides and halides, of which only three were free holes, it agreed with measurement on whether a carrier traps itself."}, "notes": ["A starting distortion around a single atom was calculated for Ca, and for no other element.", "The remaining notes are on the crystal's structure and ground state.", "The gap in r²SCAN is typically 20 to 30% too narrow, by our tests."], "values": {"trapping_energy_eV": 0.0}, "structure": {"cell": {"a": 4.901}, "sites": [["Sr", "1a", 0, 0, 0], ["Ca", "3c", 0, 0.5, 0.5], ["O", "1b", 0.5, 0.5, 0.5], ["O", "3d", 0.5, 0, 0]], "relaxed_in": "r²SCAN", "starting_structure": "a calculated one from the Materials Project"}, "ground_state": {"method": "r²SCAN", "program": "our DFT code", "energy_above_hull_meV_per_atom": 45, "magnetic_order": "none"}, "notes_on_the_results": {"notes": ["The supercell has 64 atoms, and its images lie 9.8 Å apart. In that cell, at one mean-value k-point, away from Γ, VASP relaxed two starting distortions with PBEsol, in which none bound the electron, and then the likeliest of them with r²SCAN. In r²SCAN, at that k-point, the undistorted cell's lowest empty orbital is 77% on Ca, 16% on Sr and 6% on O, counting only what lies within spheres about the atoms, which would miss much of it if it is s-like.", "No self-trapped electron was found. From the likeliest starting structure it spread too far to count as localised in both functionals, even when the forces that it exerts on the atoms were artificially increased. So the trapping energy is given as 0. A large polaron, wider than the cell, isn't ruled out."]}, "run_times": {"this_property": ["Our DFT code, r²SCAN single point (8 atoms, 5×5×5 k-mesh): 4 s on 4 vCPUs (Intel Xeon 6975P-C).", "Our DFT code, r²SCAN DFPT Γ-point phonons, permittivity and Born charges with their ground state (8 atoms, 5×5×5 k-mesh, further k-points of its own for the field's response): 37 s on 4 vCPUs (Intel Xeon Platinum 8375C).", "pydefect, finite-size charge corrections: 3 s on 4 vCPUs (AMD EPYC)."]}}